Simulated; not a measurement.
{"formula": "AgTaO3", "space_group": "P4/mbm", "property": "effective masses", "method": {"name": "r²SCAN without spin–orbit coupling or phonons, as the bare bands' conductivity masses, averaged over each edge's carriers at 300 K", "program": "The DFT code and BoltzTraP2 26.3.1", "known_error": "In our tests against HSE06 with spin–orbit coupling, r²SCAN's mean masses were 8% off for the electrons of 12 semiconductors and 13% off for the holes of nine, which were mostly too light."}, "notes": ["A carrier's mass is the harmonic mean over directions.", "The distance to the next band is the least at one k-point, among the states within 0.1 eV of the edge.", "Spin–orbit coupling on its heavy atoms can change the masses markedly.", "The remaining notes are on the crystal's structure and ground state.", "r²SCAN puts Cu's and Ag's filled d levels too high, so such a compound's gap is typically 0.8 to 1.5 eV too narrow, and can close."], "structure": {"cell": {"a": 5.537, "c": 3.963}, "sites": [["Ag", "2c", 0, 0.5, 0.5], ["Ta", "2a", 0, 0, 0], ["O", "2b", 0, 0, 0.5], ["O", "4g", 0.2044, 0.7044, 0]], "relaxed_in": "r²SCAN", "starting_structure": "a calculated one from the Open Quantum Materials Database"}, "values": {"electron_mass_mₑ": 0.46, "electron_masses_by_direction_mₑ": {"in the ab plane": 0.6, "along c": 0.31}, "electron_density_of_states_mass_mₑ": 1.3, "effective_density_of_conduction_states_at_300_K_per_cm3": 3.9e+19, "conduction_bottom_at": "M", "distance_to_the_next_conduction_band_eV": 0.0, "hole_mass_mₑ": 1.3, "hole_masses_by_direction_mₑ": {"in the ab plane": 1.5, "along c": 0.96}, "hole_density_of_states_mass_mₑ": 1.8, "effective_density_of_valence_states_at_300_K_per_cm3": 6.2e+19, "valence_top_at": "M", "distance_to_the_next_valence_band_eV": 0.0}, "ground_state": {"method": "r²SCAN", "program": "dft", "energy_above_hull_meV_per_atom": 2, "magnetic_order": "none"}, "notes_on_the_results": {"notes": ["Two bands meet at the conduction bottom.", "Two bands meet at the valence top."]}, "run_times": {"this_property": ["r²SCAN single point with band energies (10 atoms, 72 k-points, bands at 58 k-points): 4 s on 4 vCPUs (AMD EPYC).", "r²SCAN single point with band energies, 5 runs (10 atoms, 72 k-points): from 6 s (bands at 244 k-points) to 10 s (bands at 320 k-points) on 16 vCPUs, summing to 38 s.", "BoltzTraP2, band interpolation and Boltzmann transport (10 atoms, 10 bands, 796 irreducible k-points): 24 s on 4 vCPUs (AMD EPYC).", "Together these used 12 vCPU-minutes."]}}